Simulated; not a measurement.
{"formula": "CdSe", "space_group": "Pmmn", "property": "electric field gradients and quadrupole couplings", "method": {"name": "r²SCAN+rVV10", "program": "dft", "known_error": "In our tests on 74 crystals, 83 quadrupole couplings of various elements lay typically 10% from the measured ones, and within 25% four times in five, though small ones can be far off."}, "notes": ["The gradients are for atoms at rest. Vzz is the tensor's principal value of largest size. A site's number counts its element's sites in the structure's order.", "The remaining notes are on the crystal's structure and ground state.", "The gap in r²SCAN+rVV10 is typically 20 to 30% too narrow, by our tests."], "caution": "Some of these results are doubtful; see the notes after them.", "structure": {"origin_choice": 2, "cell": {"a": 4.317, "b": 13.454, "c": 6.321}, "sites": [["Cd", "2a", 0.25, 0.25, 0.0788], ["Cd", "4e", 0.25, 0.6062, 0.4354], ["Se", "2b", 0.25, 0.75, 0.1585], ["Se", "4e", 0.25, 0.0912, 0.3241]], "relaxed_in": "r²SCAN+rVV10", "starting_structure": "a calculated one from the Alexandria database"}, "values": {"sites": {"Cd1": {"Vzz_1e21_V_per_m2": 0.52, "asymmetry": 0.85, "Vzz_axis": "along b"}, "Cd2": {"Vzz_1e21_V_per_m2": 8.76, "asymmetry": 0.13, "Vzz_axis": "at 83° to its shortest bond (to Se)"}, "Se1": {"Vzz_1e21_V_per_m2": 3.36, "asymmetry": 0.05}, "Se2": {"Vzz_1e21_V_per_m2": -8.23, "asymmetry": 0.64}}}, "ground_state": {"method": "r²SCAN+rVV10", "program": "dft", "energy_above_hull_meV_per_atom": 94, "magnetic_order": "none"}, "notes_on_the_results": {"notes": ["Where the asymmetry is near 1, Vzz's sign and axis say little.", "The remaining notes are on the crystal's structure and ground state.", "The crystal lies 94 meV per atom above another structure of this formula, a measured one (COD 9016056) in space group P6_3mc."]}, "run_times": {"this_property": ["r²SCAN+rVV10 single point with electric field gradients (12 atoms, 96 k-points): 28 s on 4 vCPUs (AMD EPYC)."]}}